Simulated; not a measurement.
{"formula": "Ni2Pt3Ag", "space_group": "P4/mmm", "property": "electric field gradients and quadrupole couplings", "method": {"name": "r²SCAN", "program": "our DFT code", "known_error": "These runs use our DFT code's usual PAW data, as the ground state did."}, "notes": ["The gradients are for atoms at rest. Vzz is the tensor's principal value of largest size. A coupling is the size of eQVzz/h, for the isotope's tabulated quadrupole moment Q (Stone, IAEA, INDC(NDS)-0833, 2021). A site's number counts its element's sites in the structure's order.", "Spin–orbit coupling is left out, which can move the gradients at and beside Pt. In our tests it moved some heavy elements' by next to nothing, and Bi's in Bi₂Se₃ by over half.", "The gradients are those of the magnetic state, whose order, uneven filling of the orbitals or slight distortion can give a site a gradient or an asymmetry that the structure's symmetry forbids. Where it makes a site's atoms differ, the largest is given. An NQR line leaves out the hyperfine field of that order, which would split it.", "The remaining notes are on the crystal's structure and ground state.", "r²SCAN can give a metal moments that are too large, or that the real one lacks, and can choose the wrong order."], "caution": "Some of these results are doubtful; see the notes after them.", "structure": {"cell": {"a": 2.746, "c": 11.258}, "sites": [["Ni", "2g", 0, 0, 0.157], ["Pt", "1c", 0.5, 0.5, 0], ["Pt", "2h", 0.5, 0.5, 0.3085], ["Ag", "1b", 0, 0, 0.5]], "relaxed_in": "r²SCAN", "starting_structure": "a calculated one from the Alexandria database"}, "values": {"sites": {"Ni": {"Vzz_1e21_V_per_m2": 3.35, "asymmetry": 0.0, "isotope": "61Ni", "quadrupole_coupling_size_MHz": 13.1, "highest_NQR_line_MHz": 6.56}, "Pt1": {"Vzz_1e21_V_per_m2": 4.19, "asymmetry": 0.0, "Vzz_axis": "along c"}, "Pt2": {"Vzz_1e21_V_per_m2": 5.1, "asymmetry": 0.0, "Vzz_axis": "along c"}, "Ag": {"Vzz_1e21_V_per_m2": -2.46, "asymmetry": 0.0}}}, "ground_state": {"method": "r²SCAN", "program": "our DFT code", "energy_above_hull_meV_per_atom": 26, "magnetic_order": "ferromagnetic"}, "notes_on_the_results": {"notes": ["By Löwdin's projections in our DFT code, Pt1's d orbitals hold 9.03 electrons, and dxy + dx²−y² − (dxz + dyz)/2 − dz² is −0.09, with z along the axis of Vzz; Pt2's d orbitals hold 9.09 electrons, and dxy + dx²−y² − (dxz + dyz)/2 − dz² is −0.12, with z along the axis of Vzz. These counts move charge from anions to cations, so they compare only between sites with like neighbours, and to about 0.03 electron. A positive imbalance makes Vzz more positive, but uneven p orbitals, which aren't counted, often outweigh it.", "The gradient at Pt1 and Pt2 is what is left of large parts that cancel.", "The gradient at Ni is less sure than the known error says. In our repeats of gradients over 0.3 × 10²¹ V/m² that passed our other checks, our DFT code's and VASP's sizes differed by over a quarter at 17 of 48 sites of Ni, against 4% of the sites of most other elements.", "At Ni and Ag, a coarser mesh of k-points may change the gradient by up to a quarter, or by 0.04 × 10²¹ V/m² where it is small.", "We haven't compared a gradient at Pt1 and Pt2 with measurement, so the known error doesn't cover it."]}, "run_times": {"this_property": ["Our DFT code, r²SCAN single point with electric field gradients (6 atoms, 4,410 k-points, spin-polarised): 32 s on 16 vCPUs (Intel Xeon).", "Our DFT code, r²SCAN single point with electric field gradients on a coarser k-mesh as a check (6 atoms, 2,048 k-points, spin-polarised): 2.5 min on 4 vCPUs (Intel Xeon).", "Our DFT code, r²SCAN single point (6 atoms, 1,296 k-points, spin-polarised): 73 s on 4 vCPUs (AMD EPYC).", "Together these used 23 vCPU-minutes."]}}